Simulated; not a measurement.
{"formula": "PbBi2Ta2O9", "space_group": "Cmcm", "property": "electric field gradients and quadrupole couplings", "method": {"name": "r²SCAN", "program": "dft", "known_error": "In our tests on 74 crystals, 83 quadrupole couplings of various elements lay typically 10% from the measured ones, and within 25% four times in five, though small ones can be far off."}, "notes": ["The gradients are for atoms at rest. Vzz is the tensor's principal value of largest size. A coupling is the size of eQVzz/h, for the isotope's tabulated quadrupole moment Q (Stone, IAEA, INDC(NDS)-0833, 2021, and for Bi arXiv:2503.19488). A site's number counts its element's sites in the structure's order. The gradients are calculated with harder PAW data than usual, which can change the gradients at elements other than Bi by about a tenth.", "Spin–orbit coupling is left out, which can move the gradients at and beside Pb, Bi and Ta. In our tests it moved some heavy elements' by next to nothing, and Bi's in Bi₂Se₃ by over half."], "caution": "Some of these results are doubtful; see the notes after them.", "values": {"sites": {"Pb": {"Vzz_1e21_V_per_m2": 10.8, "asymmetry": 0.99}, "Bi": {"Vzz_1e21_V_per_m2": -43.4, "asymmetry": 0.18, "Vzz_axis": "at 39° to its shortest bond (to O)", "isotope": "209Bi", "quadrupole_coupling_size_MHz": 442, "highest_NQR_line_MHz": 73.5}, "Ta": {"Vzz_1e21_V_per_m2": -6.65, "asymmetry": 0.39, "isotope": "181Ta", "quadrupole_coupling_size_MHz": 510, "highest_NQR_line_MHz": 108}, "O1": {"Vzz_1e21_V_per_m2": 1.75, "asymmetry": 0.24, "isotope": "17O", "quadrupole_coupling_size_MHz": 1.08, "highest_NQR_line_MHz": 0.321}, "O2": {"Vzz_1e21_V_per_m2": 1.45, "asymmetry": 0.25, "isotope": "17O", "quadrupole_coupling_size_MHz": 0.898, "highest_NQR_line_MHz": 0.266}, "O3": {"Vzz_1e21_V_per_m2": 3.61, "asymmetry": 0.7, "isotope": "17O", "quadrupole_coupling_size_MHz": 2.23, "highest_NQR_line_MHz": 0.622}, "O4": {"Vzz_1e21_V_per_m2": -2.05, "asymmetry": 0.81, "isotope": "17O", "quadrupole_coupling_size_MHz": 1.27, "highest_NQR_line_MHz": 0.346}, "O5": {"Vzz_1e21_V_per_m2": -2.82, "asymmetry": 0.38, "isotope": "17O", "quadrupole_coupling_size_MHz": 1.75, "highest_NQR_line_MHz": 0.51}}}, "structure": {"cell": {"a": 24.987, "b": 5.56, "c": 5.551}, "sites": [["Pb", "4c", 0, 0.2487, 0.25], ["Bi", "8g", 0.2004, 0.2902, 0.25], ["Ta", "8g", 0.0855, 0.7484, 0.25], ["O", "4c", 0, 0.7938, 0.25], ["O", "8e", 0.0876, 0, 0], ["O", "8e", 0.2493, 0, 0], ["O", "8e", 0.4304, 0, 0], ["O", "8g", 0.1587, 0.6751, 0.25]], "relaxed_in": "r²SCAN", "starting_structure": "a calculated one from the Materials Cloud three-dimensional crystals database, as copied in the data set Massive Atomic Diversity"}, "ground_state": {"method": "r²SCAN", "program": "dft", "energy_above_hull_meV_per_atom": 12, "magnetic_order": "none"}, "notes_on_the_results": {"notes": ["By Löwdin's projections, Bi's p orbital along the axis of Vzz holds 0.61 electrons, and the two across it 0.50 each on average. These counts move charge from anions to cations, so they compare only between sites with like neighbours, and to about 0.03 electron. In our tests an imbalance of under 0.2 electron followed the gradient poorly.", "Where the asymmetry is near 1, Vzz's sign and axis say little.", "The remaining notes are on the crystal's structure and ground state.", "Another structure of this formula, one built by analogy with a form of PbBi₂Nb₂O₉, in space group Cmc2_1, lies 6 meV per atom below the crystal.", "Without spin–orbit coupling, a wide gap in r²SCAN of an oxide of Bi is typically within about 10% of the measured edge of absorption."]}, "run_times": {"this_property": ["r²SCAN single point with electric field gradients (28 atoms, 100 k-points, 800 eV cutoff): 39 s on 16 vCPUs (AMD EPYC).", "r²SCAN single point (28 atoms, 100 k-points): 11 s on 16 vCPUs (AMD EPYC).", "Together these used 13 vCPU-minutes."]}}